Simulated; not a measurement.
{"formula": "Mg2ZnN2", "space_group": "I4/mmm", "property": "point defect", "of": {"defect": "Cr on Mg's site"}, "method": {"name": "r²SCAN supercell at one k-point, searched from several starting structures in PBEsol, relaxed in VASP, given its energies by single points in our DFT code, corrected for its size, and set against HSE06's band edges", "program": "VASP 6.6.1 for the supercells' structures, with our DFT code for their energies, our DFT code for the band edges and the permittivity, and pydefect 0.10.1 for the correction", "known_error": "Twenty-nine levels of Ti to Cu, nearly all in tetrahedral semiconductors, were 0.2 eV from measured ones on average, but both in gaps of over 3.5 eV were 0.8 too high; formation energies were 0.5 eV off for Schottky and Frenkel pairs, nearly all in halides, and a like calculation of neutral oxygen vacancies was 0.8 eV off. All those tests but the oxygen vacancies' had VASP's energies for the supercells, and not our DFT code's. The cells weren't relaxed again in our DFT code, which would usually change the energies only slightly. A capture's relaxation and emission peak are more sensitive to that."}, "notes": ["Charges from +4 to +2 were calculated, in a supercell of 65 atoms whose images lie 10.0 Å apart. There, at one mean-value k-point, away from Γ, VASP relaxed 15 defect structures with PBEsol, and then, with r²SCAN, the best at each charge that the defect held. A relaxation stops, often at its first step in the second functional, once it is predicted to gain under 4 meV more in the first or 8 meV in the second, and that gain is counted. One that runs out of steps may have up to 50 meV left. The size correction (after Kumagai and Oba) uses a static permittivity of 11.7 to 12.7 by axis."], "caution": "Some of these results are doubtful; see the notes after them.", "values": {"host_band_gap_eV": 1.33, "stable_charges": [3, 2, 1], "further_charges_may_be_stable": true, "transition_levels": [{"charges": "+3/+2", "above_valence_band_eV": 0.24, "below_conduction_band_eV": 1.09}, {"charges": "+2/+1", "above_valence_band_eV": null, "below_conduction_band_eV": null}], "formation_energy_with_fermi_level_at_valence_band_top_eV": {"+4": 0.18, "+3": -0.56, "+2": -0.32, "+1": null}, "formation_energy_with_fermi_level_in_mid_gap_eV": 1.02, "growth_for_these_energies": {"chemical_potentials_from_elements_at_0_K_eV": {"Cr": -1.8, "Mg": -1.33}, "in_equilibrium_with": ["the phases into which the crystal would decompose, in its place", "elemental Zn", "solid Mg₃N₂ from the Materials Project", "solid Mg₅Zn₄N₆ from our own calculations", "solid Mg₃CrN₄ from Alexandria"]}, "unpaired_electrons": {"+3": 1, "+2": 2}, "capture_of_a_carrier": {"charge_before": 3, "captures": "electron", "zero_phonon_line_eV": 1.09, "relaxation_energy_eV": null, "mean_phonon_energy_meV": null, "huang_rhys_factor": null, "classical_barrier_to_nonradiative_capture_eV": null, "emission_peak_if_radiative_eV": null, "emission_width_at_300_K_eV": null}}, "structure": {"cell": {"a": 3.128, "c": 12.132}, "sites": [["Mg", "4e", 0, 0, 0.3277], ["Zn", "2a", 0, 0, 0], ["N", "4e", 0, 0, 0.1504]], "relaxed_in": "r²SCAN", "starting_structure": "a calculated one, made by putting other elements into a structure from the Materials Project or the Crystallography Open Database and relaxing it with the learned potential PET-OMat"}, "ground_state": {"method": "r²SCAN", "program": "our DFT code", "energy_above_hull_meV_per_atom": 62, "magnetic_order": "none"}, "notes_on_the_results": {"notes": ["Aligned by the mean electrostatic potential, HSE06's valence-band top lies 0.57 eV below r²SCAN's, and its conduction-band bottom 0.01 eV above r²SCAN's, whose gap is 0.75 eV with the supercell's settings. Unless it is said below, a deep level stays put while those edges move, so its depth changes by that edge's shift.", "The formation energies and levels are from single points in our DFT code with r²SCAN, at the same k-point, on the structures that VASP relaxed: the perfect cell's and the defect's at charges of +4, +3 and +2. The elements' energies are our DFT code's too, as the chemical potentials are. The structures, the spins, the orbitals that decide which states count, the band masses and the relaxation that follows a capture are VASP's. So are r²SCAN's own gap and band edges above.", "The level (+2/+1) isn't given: a further electron may well be held like the one before it, but this method can't show how deeply. It isn't known whether the defect can turn negative.", "At a charge of +3, with one unpaired electron and 75% of the atoms' spin on one Cr, it has 5 N at 1.72 to 2.02 Å, where Mg had 5 N at 2.15 to 2.23 Å. At a charge of +2, with two unpaired electrons and 87% of the atoms' spin on one Cr, it has 5 N at 1.83 to 2.13 Å, where Mg had 5 N at 2.15 to 2.23 Å.", "By these energies the crystal can't form from N₂ at 1000 K and 1 bar (−1.03 eV for N), so, of the growths that its competing phases allow, the one that needs the least of that gas is taken, whether or not it is the best. These energies put the crystal 45 meV per atom above its competing phases of other formulas, so it is taken as level with them, which narrows the chemical potentials' range or fixes them.", "At a charge of +3 the defect can capture an electron from the conduction-band bottom, which frees 1.09 eV. The energy that the atoms then give to phonons is uncertain, since before they move the captured carrier may lie partly in a band, so it isn't given, and nor is what follows from it. Any error in HSE06's gap passes into these energies. Transitions within Cr's own d or f shells weren't calculated.", "Where Cr has a partly filled d or f shell, its levels are less sure, since r²SCAN misplaces such a shell. That near the valence-band top, and at so high a charge, (+3/+2) may not lie in the gap at all, given the error of the correction for the cell's size.", "Whether a charge more negative than +1 is stable isn't known, since that turns on an energy that this method can't give.", "These numbers aren't settled, and are only for information. With the Fermi level at the valence-band top, the formation energy came out at 0.87 eV or less at a charge of +1 and 2.16 eV or less at 0. A bound isn't a run's energy, but that of the next charge with a weakly bound carrier added.", "With the Fermi level less than 0.19 eV above the valence-band top its energy is below zero, so it would form until it had pushed the Fermi level back.", "At a charge of +4, where it isn't stable, the last carriers may be the band's own, which only so small a cell holds near the defect. The size correction reaches 2.9 eV, so the energy at a charge of +4 and +3 is less sure. The level (+3/+2) lies inside r²SCAN's own valence band, and would leave the gap if it moved with that edge to HSE06's. Only the nearest neighbours are listed, so longer bonds may be left out.", "The remaining notes are on the crystal's structure and ground state.", "The crystal lies 62 meV per atom above another structure of this formula, one from our own calculations in space group I4/mmm too but with its atoms arranged differently.", "At its size, the gap in r²SCAN is typically 20 to 40% too narrow, by our tests, and can be under half the real one."]}, "run_times": {"this_property": ["Our DFT code, r²SCAN single point (5 atoms, 144 k-points): 3 s on 4 vCPUs (Intel Xeon Platinum 8488C).", "Our DFT code, HSE06 single point with band energies (5 atoms, 243 k-points, bands at 2 k-points): 17 s on 16 vCPUs (Intel Xeon).", "Our DFT code, r²SCAN single point with band energies (5 atoms, 486 k-points, bands at 4 k-points): 3 s on 4 vCPUs (Intel Xeon 6975P-C).", "Our DFT code, r²SCAN DFPT Γ-point phonons, permittivity and Born charges with their ground state (5 atoms, 400 k-points, further k-points of its own for the field's response): 14 s on 16 vCPUs (AMD EPYC).", "pydefect, finite-size charge corrections, 20 runs: 1 to 3 s each on 4 vCPUs, summing to 45 s.", "Our DFT code, r²SCAN single point, 4 runs (65 atoms, 1 k-point): from 14 s (charged cell) to 31 s (spin-polarised, charged cell) on 4 vCPUs (Intel Xeon), summing to 86 s.", "Its runs, timed or not, include those on the perfect crystal, and any on an element, but not those behind its hull of competing phases."]}}